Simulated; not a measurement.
{"formula": "Ca2Pt3O8", "space_group": "R-3m", "property": "point defect", "of": {"defect": "Ni on Pt's site"}, "method": {"name": "r²SCAN supercell at one k-point, searched from several starting structures in PBEsol, corrected for its size, and set against HSE06's band edges", "program": "VASP 6.6.1, with our DFT code for the band edges and the permittivity, and pydefect 0.10.1 for the correction", "known_error": "Twenty-nine levels of Ti to Cu, nearly all in tetrahedral semiconductors, were 0.2 eV from measured ones on average, but both in gaps of over 3.5 eV were 0.8 too high; formation energies were 0.5 eV off for Schottky and Frenkel pairs, nearly all in halides, and a like calculation of neutral oxygen vacancies was 0.8 eV off."}, "notes": ["Charges from 0 to −4 were calculated, in a supercell of 78 atoms whose images lie 10.8 Å apart. There, at one mean-value k-point, away from Γ, VASP relaxed 23 defect structures with PBEsol, and then, with r²SCAN, the best at each charge that the defect held. A relaxation stops, often at its first step in the second functional, once it is predicted to gain under 4 meV more in the first or 8 meV in the second, and that gain is counted. One that runs out of steps may have up to 50 meV left. The size correction (after Kumagai and Oba) uses a static permittivity of 7.4 to 9.5 by axis.", "Only the nearest neighbours are listed, so longer bonds may be left out.", "The remaining notes are on the crystal's structure and ground state.", "In our tests on compounds of Rh, Ir, Pd, Pt or Au with oxygen or a halogen, the gap in r²SCAN was typically 30 to 50% narrower than HSE06's, which may itself be too wide."], "caution": "Some of these results are doubtful; see the notes after them.", "structure": {"cell": {"a": 6.223, "c": 15.366}, "sites": [["Ca", "6c", 0, 0, 0.3548], ["Pt", "9d", 0.5, 0, 0.5], ["O", "6c", 0, 0, 0.1045], ["O", "18h", 0.149, 0.851, 0.2377]], "relaxed_in": "r²SCAN", "starting_structure": "a measured one from the Crystallography Open Database"}, "values": {"stable_charges": null, "transition_levels": null, "formation_energy_with_fermi_level_at_valence_band_top_eV": null, "formation_energy_with_fermi_level_in_mid_gap_eV": null}, "ground_state": {"method": "r²SCAN", "program": "our DFT code", "energy_above_hull_meV_per_atom": 0, "magnetic_order": "none"}, "notes_on_the_results": {"notes": ["The band edges are HSE06's, by our DFT code, 2.9 eV apart. Aligned by the mean electrostatic potential, HSE06's valence-band top lies 0.98 eV below r²SCAN's, and its conduction-band bottom 0.56 eV above r²SCAN's, whose gap is 1.37 eV with the supercell's settings. These values leave out spin–orbit coupling, which widens the ground state's gap by 0.06 eV. Unless it is said below, a deep level stays put while those edges move, so its depth changes by that edge's shift.", "The defect's levels aren't settled, since at a charge of −4 a run didn't finish or didn't settle.", "The study goes on without counting those runs of the defect, so none of the numbers below is settled. That leaves no calculated state at a charge of −4, though one there may be stable. It may lie far lower, so any formation energy below may be far too high, and any charge beyond those that were calculated is a guess. As the Fermi level rises through the gap, the defect's charge goes from 0 to −1, then −2. (0/−1) lies 1.11 eV above the valence-band top and 1.80 eV below the conduction-band bottom. (−1/−2) lies 2.37 eV above the valence-band top and 0.54 eV below the conduction-band bottom.", "At a charge of −2, with two unpaired electrons and 83% of the atoms' spin on one Ni, it has 6 O at 2.08 Å, where Pt had 6 O at 2.03 Å. At a charge of −1, with one unpaired electron and 74% of the atoms' spin on one Ni, it has 6 O at 1.93 to 2.12 Å, where Pt had 6 O at 2.03 Å. At a charge of 0, it has 6 O at 1.92 Å, where Pt had 6 O at 2.03 Å.", "Formation energy, not settled: 0.17 eV with the Fermi level in mid-gap (0.51 eV at the valence-band top and −1.83 eV at the conduction-band bottom), with chemical potentials, counted from the elements at 0 K, of −1.57 eV for Ni and −0.53 eV for Pt, in equilibrium with solid CaPtO₃ from the Materials Project, solid CaPt₃O₆ (structure by analogy) and solid NiPtO₂ from the Materials Project. By these energies the crystal can't form from O₂ at 1000 K and 1 bar (−1.10 eV for O), so the growth that needs the least of that gas is taken, whether or not it is the best. Where the energy is below zero, the defect would form until it had moved the Fermi level.", "At a charge of 0 the defect can capture an electron from the conduction-band bottom, which frees 1.80 eV. Its luminescence isn't settled, since its levels aren't, so these numbers are only for information. The atoms then move, by 2.3 amu^½ Å in mass-weighted distance, and give 0.63 eV to phonons, so the emission peaks at 1.18 eV. Of that relaxation, 0.16 eV is the correction for the cell's size, mostly for the ions' polarisation beyond it. The motion and its forces are only those within the cell. By the forces that set off that motion, the phonons' mean energy is 55 meV, and so the Huang–Rhys factor is 11. That makes the band 0.44 eV wide at half its height in the cold, and 0.49 eV at 300 K. The two states' parabolas cross 0.55 eV up, which is the classical barrier to capture without light. Any error in HSE06's gap passes into these energies.", "At a charge of −4 at least one starting structure didn't settle, or rearranged the whole cell, and is left out. Where Ni has a partly filled d or f shell, its levels are less sure, since r²SCAN misplaces such a shell. No run was made at a positive charge, since the search stops where PBEsol shows no level of the defect's own for more holes, so such a state isn't ruled out.", "The remaining notes are on the crystal's structure and ground state.", "Learned potentials relaxed some other structures of this formula and put them higher, and DFT didn't calculate them, so one may still be lower."]}, "run_times": {"this_property": ["Our DFT code, r²SCAN single point (13 atoms, 4×4×4 k-mesh): 6 s on 4 vCPUs (AMD EPYC).", "Our DFT code, HSE06 single point with band energies (13 atoms, 108 k-points, bands at 2 k-points): 61 s on 16 vCPUs (AMD EPYC).", "Our DFT code, r²SCAN single point with band energies (13 atoms, 5×5×5 k-mesh, bands at 4 k-points): 7 s on 4 vCPUs (AMD EPYC).", "Our DFT code, r²SCAN DFPT Γ-point phonons, permittivity and Born charges with their ground state (13 atoms, 108 k-points, further k-points of its own for the field's response): 32 s on 16 vCPUs (AMD EPYC).", "pydefect, finite-size charge corrections, 20 runs: 2 to 4 s each on 4 vCPUs, summing to 51 s.", "Its runs, timed or not, include those on the perfect crystal, and any on an element, but not those behind its hull of competing phases."]}}